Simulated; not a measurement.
{"material": "amorphous Al₄₀Ta₃₇Zr₁₈Si₅ oxide", "nominal_atomic_percent": {"Al": 13.4, "O": 66.5, "Si": 1.68, "Ta": 12.4, "Zr": 6.03}, "how_its_cells_were_made": "The learned potential PET-MAD-S 1.6 cooled 6 melts of about 100 atoms (starting temperature 4000 to 4500 K) at 87 to 98 K/ps, with its pressure corrected to DFT's, to 45% of their starting temperature, and then to 300 K in a few ps. VASP, in r²SCAN+rVV10 without spin, then relaxed each glass's atoms and volume at 0 K. Springs kept the hot anions from pairing. So fast a quench leaves more disorder than a real glass has, and the composition may really crystallise or unmix.", "cell": "Number 6 of 6. One cell's values scatter about the glass's.", "atoms_in_the_cell": {"Al": 13, "O": 66, "Si": 1, "Ta": 13, "Zr": 6}, "structure": {"method": "A learned potential's quench, last relaxed in r²SCAN+rVV10 by our DFT code.", "cubic_cell_side_angstrom": 10.919, "positions_angstrom": {"Al": [[6.68, 1.11, 5.86], [8.23, 1.03, 9.33], [5.89, 3.76, 4.92], [9.52, 5.63, 9.19], [10.22, 4.8, 1.17], [0.93, 4.6, 7.23], [10.91, 2.07, 10.82], [4.63, 8.01, 0.72], [3.68, 0.37, 7.1], [7.37, 6.06, 0.27], [0.43, 10.1, 0.45], [5.89, 5.86, 2.62], [3.47, 10.59, 2.35]], "O": [[4.75, 3.79, 8.41], [9.69, 1.8, 3.76], [5.11, 1.06, 6.48], [3.05, 6.99, 0.96], [2.12, 4.67, 1.83], [9.67, 7.38, 8.75], [0.73, 8.36, 4.41], [10.86, 3.25, 6.69], [4.9, 8.39, 9.88], [4.11, 3.98, 5.02], [1.48, 2.65, 10.09], [10.66, 6.23, 6.17], [8.92, 4.0, 4.82], [10.1, 9.4, 10.41], [2.25, 8.45, 9.59], [1.67, 10.86, 10.37], [2.32, 0.97, 2.16], [9.65, 1.84, 9.74], [6.56, 2.19, 4.46], [0.04, 3.15, 1.32], [3.45, 9.52, 3.77], [2.22, 0.09, 6.14], [4.91, 6.56, 7.79], [7.66, 10.62, 5.62], [10.22, 0.45, 6.14], [8.02, 6.85, 5.03], [0.18, 5.08, 8.78], [5.48, 8.86, 6.11], [2.94, 5.17, 9.91], [4.09, 3.27, 0.13], [6.69, 4.59, 3.6], [6.11, 4.46, 6.5], [4.04, 9.77, 8.0], [1.5, 8.59, 6.7], [8.34, 5.22, 7.89], [4.35, 4.84, 2.69], [10.77, 0.71, 1.13], [9.71, 8.99, 6.31], [8.65, 10.6, 8.14], [4.9, 0.24, 10.47], [3.51, 9.51, 0.91], [7.68, 7.69, 10.6], [0.85, 8.95, 1.65], [3.52, 6.97, 5.61], [7.08, 2.34, 9.03], [10.43, 5.94, 2.62], [7.32, 8.26, 7.96], [7.46, 1.23, 1.51], [5.38, 6.24, 0.87], [1.45, 3.02, 3.76], [5.41, 7.29, 3.49], [2.06, 6.18, 7.54], [1.88, 4.9, 5.58], [2.07, 6.37, 3.71], [3.28, 1.12, 8.69], [5.02, 0.46, 2.35], [0.48, 6.14, 0.3], [0.66, 0.06, 3.91], [6.62, 5.04, 9.91], [8.04, 2.1, 6.64], [9.01, 5.3, 10.81], [2.43, 3.65, 7.71], [7.53, 6.32, 2.03], [6.02, 9.02, 1.33], [7.56, 10.53, 10.29], [8.76, 4.05, 2.09]], "Si": [[8.93, 10.39, 6.55]], "Ta": [[0.75, 10.02, 5.55], [6.12, 10.83, 0.93], [6.7, 4.02, 8.39], [3.67, 5.01, 0.8], [5.39, 8.28, 8.04], [8.55, 8.91, 9.59], [1.43, 7.01, 5.64], [2.63, 4.49, 3.77], [4.48, 8.27, 4.69], [0.66, 1.56, 2.72], [3.28, 10.09, 9.9], [3.12, 2.9, 9.37], [9.59, 2.48, 5.67]], "Zr": [[8.67, 5.63, 3.58], [7.93, 2.51, 2.89], [1.17, 7.12, 1.99], [3.84, 4.98, 6.91], [1.57, 6.6, 9.54], [8.84, 7.05, 6.75]]}}, "density": {"method": "The volume that VASP's r²SCAN+rVV10 gave after the learned potential's quench.", "known_error": "It was 4% from the measured density (root mean square) in 45 oxide glasses and dense films.", "g_per_cm3": 5.53}, "thermal_conductivity": {"method": "Calculated by the harmonic theory of Allen and Feldman, in r²SCAN+rVV10 without spin, by our plane-wave PAW DFT code. That relaxed the cell's atoms again at its volume, to 0.003 eV/Å, and found its force constants by perturbation theory, at 500 eV and Γ. They were interpolated to 4×4×4 wavevectors, with the long-ranged forces of the Born charges. A mode's diffusivity sums its couplings to the others by the heat flux, and we gave that sum's delta function a Gaussian's standard deviation of 1.2 meV, which is four spacings of the lower half of the modes. The modes have Bose–Einstein statistics, and the structure is frozen at every temperature. Anharmonicity, the long free paths of sound waves, any electrons' heat and a film's interfaces are left out.", "known_error": "It usually reads low, and it failed its check on films. For about 55 bulk oxide glasses at room temperature, it gave a median 0.8 of the measured value, and 0.65 to 1.1 for eight in ten. About a quarter of those were measured as diffusivities, which we multiplied by our own heat capacities. For 19 oxide and nitride films the median was 0.8 too, but that range was 0.5 to 1.6, and it predicted the changes between one laboratory's films no better than assuming none. In–Zn and In–Ga–Zn oxides read 0.45 to 0.75, and no oxide of Hf or Zr could be checked. Other temperatures are nearly unchecked, and the cold values can be much lower still, as Si₃N₄'s was at 100 K.", "at_300_k_w_per_m_k": 0.757, "along_x_y_and_z_at_300_k_w_per_m_k": [0.778, 0.724, 0.769], "by_temperature_w_per_m_k": {"100 K": 0.365, "150 K": 0.509, "200 K": 0.616, "250 K": 0.697, "300 K": 0.757, "400 K": 0.838, "500 K": 0.885, "600 K": 0.915}}, "dielectric_response": {"method": "Perturbation theory in r²SCAN+rVV10 by our DFT code, on a shifted 2×2×2 mesh, with the ions' part from the harmonic modes at Γ. One soft mode can dominate that part in a cell.", "known_error": "These weren't themselves checked against measurements. In 356 oxide cells both constants were a median 2% above those of a method in VASP, whose static constant erred by about 25% against measured oxides. That one was 1.6 to 1.8 times too high for five of nine films with much La or Zr, and only 0.4 to 0.6 of the four highest measured constants, those of Nb₂O₅, SrTa₂O₆, LaLuO₃ and a bismuth borate.", "electronic_dielectric_constant": 3.6, "static_dielectric_constant": 13.4, "mean_born_charges_e": {"Al": 3.11, "O": -2.17, "Si": 3.21, "Ta": 5.4, "Zr": 4.86}}, "run_times": ["r²SCAN+rVV10 relaxation, perturbation theory with a field and Allen–Feldman sums in our DFT code (99 atoms): 537 s on 16 vCPUs (AMD EPYC)."]}